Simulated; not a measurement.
{"formula": "Cr(BF4)2", "space_group": "C2/m", "property": "relaxed structure and formation energy", "method": {"name": "r²SCAN+U+rVV10 (U = 1 eV on Cr)", "program": "dft", "known_error": "On oxides and halides with a U in our tests, it missed measured formation enthalpies by 0.03 eV per atom and volumes by 2% on average; but in 131 F-rich crystals, r²SCAN+rVV10, mostly without a U, made every volume smaller than the measured one, by 6% on average. Its competing phases and elements may have used any of our builds. Put on one zero, their energies agreed within 0.13 meV per atom in nine of ten, but about one magnetic run in fifty ended in another state."}, "notes": ["A learned potential took the relaxation's first steps, and DFT finished it. No distortion of lower symmetry was looked for, except any that an order of spins or orbitals brings, so the crystal may be unstable against one.", "The hull is built from a list of measured and predicted phases of these elements, in the same method. Most of those were relaxed by a learned potential and then loosely by DFT, which in a few left the potential's cell as it was.", "The energies of the metals with a U, and of O₂, F₂ and Cl₂, each have a shift that is fitted to measured formation enthalpies.", "In our tests on fluorides of Cr and Co, the method favoured the metal's higher valence by about 0.2 eV per metal atom, which bears on the energy above the hull.", "A label such as F1 counts that element's sites, in the structure's order.", "The formation energy is relative to Cr's fitted energy, α-rhombohedral B and F₂'s fitted energy.", "Its gap is called direct or indirect in the zone of the magnetic cell, which is twice as large as the crystal's primitive cell and folds its bands.", "In our tests on five chlorides and bromides, the gap in r²SCAN with a U was up to 1.5 eV too narrow. We have tested no fluoride, whose gap may be several eV too narrow.", "r²SCAN+U+rVV10 can choose the wrong magnetic order, or give one to a crystal that really has none."], "caution": "Some of these results are doubtful; see the notes after them.", "values": {"formation_energy_eV_per_atom": -2.916, "energy_above_hull_meV_per_atom": 38, "band_gap_eV": 2.23, "gap_is_direct": true, "least_direct_gap_eV": 2.23, "density_g_per_cm3": 3.0, "volume_Å3_per_atom": 11.35, "magnetic_order": "antiferromagnetic", "kind_of_order_is_decided_in_this_method": false, "net_moment_μB_per_formula_unit": 0.0, "dimensions_of_bonding": 1, "is_polar": false, "nearest_neighbours_Å": {"B–F": 1.35, "Cr–F": 1.98}, "neighbours": {"Cr": "6 F (2 at 1.98 and 4 at 2.23 Å, the nearest two 180° apart)", "B": "4 F (1 at 1.35, 2 at 1.41 and 1 at 1.45 Å)", "F1": "1 B at 1.45 Å and 1 Cr at 1.98 Å (B–F–Cr 146°)", "F2": "1 B at 1.35 Å", "F3": "1 B at 1.41 Å and 1 Cr at 2.23 Å (B–F–Cr 98°)"}, "lowest_mixture_of_other_formulas": [{"formula": "Cr(BF4)F", "space_group": "C2/c", "share_of_atoms": 0.636, "formation_energy_eV_per_atom": -2.894, "structure_is_from": "Alexandria"}, {"formula": "BF3", "space_group": "P2_1/c", "share_of_atoms": 0.364, "formation_energy_eV_per_atom": -2.993, "structure_is_from": "the Materials Project"}], "energy_above_that_mixture_meV_per_atom": 14}, "structure": {"cell": {"a": 9.531, "b": 5.623, "c": 4.85, "beta": 106.05}, "sites": [["Cr", "2a", 0, 0, 0], ["B", "4i", 0.1995, 0, 0.6711], ["F", "4i", 0.1605, 0, 0.3599], ["F", "4i", 0.3466, 0, 0.77], ["F", "8j", 0.1321, 0.1974, 0.76]], "relaxed_in": "r²SCAN+U+rVV10 (U = 1 eV on Cr)", "before_relaxation": {"source": "a calculated one from the Alexandria database", "space_group": "C2/m", "cell": {"a": 9.702, "b": 6.254, "c": 4.882, "beta": 104.44}, "sites": [["Cr", "2a", 0, 0, 0], ["B", "4i", 0.2003, 0, 0.6655], ["F", "4i", 0.1615, 0, 0.3553], ["F", "4i", 0.3445, 0, 0.7594], ["F", "8j", 0.133, 0.1798, 0.7588]]}}, "notes_on_the_results": {"notes": ["The lowest orders that were compared lie within 1 meV per magnetic atom of each other, so in this method the crystal would order only below about 10 K, if at all, unless other pairs of spins couple more strongly.", "Through its 6 F, Cr shares edges with 2 B, and corners with 2 B. Through its 4 F, B shares an edge with 1 Cr, and a corner with 1 Cr.", "The strongest bonds, judged by their lengths, form chains, and the shortest contact between those is F–F at 2.79 Å.", "The crystal lies 38 meV per atom above another structure of this formula, one from our own calculations in space group C2/m too but with its atoms arranged differently. That structure has a formation energy of −2.954 eV per atom and 11.3 Å³ per atom, and is listed with 11 atoms in its primitive cell. On its own mesh of k-points, that structure's gap is 2.2 eV in r²SCAN+U+rVV10 (a full calculation may find another magnetic order, and a gap that differs by about 1 eV).", "The magnetic order is undecided, since the lowest states are too close to rank with confidence.", "The gap depends on the order: in r²SCAN+U+rVV10 and on the same k-points, another state, with a net moment of 4.0 μB per formula unit, has a gap that is 0.05 eV narrower.", "Occupations of the d shells' natural orbitals, out of 1 for each spin, with U = 1 eV on Cr: Cr, majority 0.99 × 2, 0.98 × 2, 0.14 and minority 0.11, 0.06, 0.04, 0.03, 0.02.", "The electrons with a U may settle in several states, and this is the lowest that a search found in this cell."]}, "run_times": {"relaxation_and_ground_state": ["The learned potential PET-OMat, first guess at the structure, which DFT may not use (11 atoms): 14 s on 4 vCPUs (Intel Xeon).", "r²SCAN+U+rVV10 single point, 9 runs (spin-polarised): from 7 s (11 atoms, 64 k-points) to 12 s (22 atoms, 24 k-points, light settings) on 4 vCPUs (AMD EPYC), summing to 86 s.", "r²SCAN+U+rVV10 single point, 9 runs (spin-polarised, light settings): from 6 s to 11 s (both of those: 22 atoms, 72 k-points) on 16 vCPUs (AMD EPYC), summing to 73 s.", "r²SCAN+U+rVV10 search for the lowest filling of the orbitals, 2 runs (spin-polarised, light settings): 13 s (11 atoms, 3×3×3 k-mesh) and 20 s (22 atoms, 12 k-points) on 4 vCPUs (AMD EPYC).", "r²SCAN+U+rVV10 relaxation, 7 runs (spin-polarised): from 8 s (11 atoms, 64 k-points, 2 steps) to 22 s (22 atoms, 36 k-points, 10 steps) on 16 vCPUs (AMD EPYC), summing to 1.9 min.", "r²SCAN+U+rVV10 single point with band energies, 2 runs (22 atoms, 192 k-points, spin-polarised): 21 s (bands at 32 k-points) and 22 s (bands at 90 k-points) on 16 vCPUs (AMD EPYC).", "Together these used 69 vCPU-minutes."]}}